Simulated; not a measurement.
{"formula": "Ag3Bi3GeS8", "space_group": "R-3m", "property": "effective masses", "method": {"name": "r²SCAN without spin–orbit coupling or phonons, as the bare bands' conductivity masses, averaged over each edge's carriers at 300 K", "program": "The DFT code and BoltzTraP2 26.3.1"}, "notes": ["A carrier's mass is the harmonic mean over directions.", "The distance to the next band is the least at one k-point, among the states within 0.1 eV of the edge.", "Spin–orbit coupling on its heavy atoms can change the masses markedly.", "Coordinates of k are in the reciprocal axes of the conventional cell.", "The remaining notes are on the crystal's structure and ground state.", "r²SCAN puts Cu's and Ag's filled d levels too high, so such a compound's gap is typically 0.6 to 1.1 eV too narrow, and can close."], "caution": "Some of these results are doubtful; see the notes after them.", "values": {"electron_mass_mₑ": 0.81, "electron_masses_by_direction_mₑ": {"in the ab plane": 0.62, "along c": 2.1}, "electron_density_of_states_mass_mₑ": 1.1, "effective_density_of_conduction_states_at_300_K_per_cm3": 2.8e+19, "conduction_bottom_at": "Γ", "distance_to_the_next_conduction_band_eV": 0.45, "hole_mass_mₑ": 0.36, "hole_masses_by_direction_mₑ": {"in the ab plane": 0.3, "along c": 0.63}, "hole_density_of_states_mass_mₑ": 1.2, "effective_density_of_valence_states_at_300_K_per_cm3": 3.1e+19, "valence_top_at": "zone-boundary point k = (0, 0.5, 1)", "distance_to_the_next_valence_band_eV": 0.1}, "structure": {"cell": {"a": 7.911, "c": 19.024}, "sites": [["Ag", "9d", 0.5, 0, 0.5], ["Bi", "9e", 0.5, 0, 0], ["Ge", "3a", 0, 0, 0], ["S", "6c", 0, 0, 0.2478], ["S", "18h", 0.1448, 0.8552, 0.0768]], "relaxed_in": "r²SCAN", "starting_structure": "a calculated one from the Alexandria database"}, "ground_state": {"method": "r²SCAN", "program": "dft", "energy_above_hull_meV_per_atom": 74, "magnetic_order": "none"}, "notes_on_the_results": {"notes": ["With spin–orbit coupling the conduction bottom is at a point near k = (0, 0, 0.31), so the electrons' masses may differ from these.", "The gap of these bands, 0.35 eV, is well under HSE06's with spin–orbit coupling, 0.69, so their edges may be other states than the real ones, or have other shapes."], "on_the_method": {"known_error": "These bands' gap is far from HSE06's, which our tests don't cover, and a light band's mass can then be off by a factor of two or more."}}, "run_times": {"this_property": ["r²SCAN single point with band energies, 2 runs (15 atoms, 4×4×4 k-mesh): 11 s (bands at 1 k-point) and 18 s (bands at 28 k-points) on 4 vCPUs (AMD EPYC).", "r²SCAN single point with band energies, 5 runs (15 atoms, 4×4×4 k-mesh): from 13 s (bands at 157 k-points) to 25 s (bands at 320 k-points) on 16 vCPUs (AMD EPYC), summing to 1.7 min.", "BoltzTraP2, band interpolation and Boltzmann transport (15 atoms, 5 bands, 660 irreducible k-points): 17 s on 4 vCPUs (AMD EPYC).", "Together these used 30 vCPU-minutes."]}}